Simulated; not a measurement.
{"material": "amorphous SiO₂/largely crystalline HfO₂ with an oxide layer of 50% Ca and 50% Pb", "family": "dipole layers between amorphous silica and largely crystalline hafnia", "design": {"dopant": "Ca", "codopant": "Pb", "share": 50}, "added_cations_1e14_per_cm2": {"Ca": 3.63, "Pb": 3.63}, "method": "Learned potentials made this structure. NEP89 quenched the two films, and PET-MAD relaxed them, and then, with every mass set to 25 u, melted the middle of the stack at 5000 K, held it at 3200 K for 4.5 ps, cooled it to 1400 K in 9 ps and then to 100 K, and relaxed it. r²SCAN at 500 eV (PAW, Γ point, dipole correction) then relaxed it for up to 12 steps, towards 0.12 eV/Å. Atoms tagged 0 stayed where the potentials put them, and those tagged 2 moved as one body. The undoped stacks' and crystalline oxides' values were calculated beforehand in the DFT code, with the same PAW files. A threshold shift is the vacuum step of a blank, which is the same stack with a layer of HfO₂, less this stack's.", "check_against_measurements": "This method missed its check: for six elements, differences between mean shifts were 0.32 V off, where 0.25 was allowed and predicting no change gives 0.44. That supports a large change's direction, and not its size. The other quantities are unchecked. No measured shift was compared for Ca. No measured shift was compared for Pb.", "limits": "There is no silicon channel, gate metal or fixed charge, and the layer was put at the interface by hand. The potentials have no explicit long-range electrostatics. PET-MAD's energies favour large dipoles more than r²SCAN's do, so it probably exaggerates differences between layers. The slab's free faces can set its gap. The melt's height is fixed by an assumed volume for each oxide, which the added thickness mostly repeats.", "note": "This is one small glass. Its step scatters from glass to glass by 0.6 to 1.2 V, depending on the layer, so only the mean of many is a prediction. A state's shares are as the DFT code divides it among the atoms, and another division would give other shares.", "zero_of_the_shifts": "The blank only adds HfO₂ to HfO₂, which should shift nothing, yet its vacuum step lies 0.26 ± 0.05 V from that of the stack with no layer, for an unknown cause. So the zero of these shifts is unsure by about that much, and those from the blank were mostly more negative than the measured ones.", "threshold_shift_of_all_cells_V": {"mean": -0.841, "standard_error": 0.073, "cells": 128, "mean_from_the_stack_with_no_layer": -0.576}, "r2SCAN": {"vacuum_step_hafnia_less_silica_eV": -0.227, "slab_gap_eV": 3.186, "highest_filled_state_shares": {"O": 0.92, "Si": 0.0, "Hf": 0.03, "Ca": 0.01, "Pb": 0.03}, "lowest_empty_state_shares": {"O": 0.39, "Si": 0.03, "Hf": 0.01, "Ca": 0.0, "Pb": 0.57}, "threshold_shift_V": -1.168, "largest_force_left_eV_per_angstrom": 0.042, "dopants": {"Ca": {"effective_coordination_number": 4.37, "oxygen_bond_angstrom": 2.317, "share_of_its_oxygens_on_Si": 0.17, "share_of_its_oxygens_on_Hf": 0.83}, "Pb": {"effective_coordination_number": 3.41, "oxygen_bond_angstrom": 2.344, "share_of_its_oxygens_on_Si": 0.4, "share_of_its_oxygens_on_Hf": 0.73}}, "Si_O_Si_bridges": 44, "oxygens_on_one_Si": 8, "O_O_bonds": 0}, "structure_from_the_learned_potentials": {"cell_angstrom": [10.5, 10.5, 29.0], "elements": "O O Si O Si O O O O O Si Si O O O O O O O Si O O Si O O O O O Si O O O O Si O Si O Si O O Si O O O Si O O O Si O Si Si Si Si Si O O O O O O O O O Si Si Si Si O Si O Si O O O Hf O O O O O O O Hf Hf O O O O O Hf Hf O O O O O O Hf Hf O O Hf O Hf O O Hf Hf O Hf Hf O O Hf O Hf O O Hf O O O O O O Hf O Hf O O Hf O O O Hf O Hf Hf O O Hf Hf O Ca Pb O O O O O Ca O Pb Ca Pb Ca O Pb O", "tags": "1110110010000111110001001100101010111010100110110100000000110000011111112122121211122221112122111121111112211221122212222121222211221112112221121111111111111111", "positions_angstrom": [[2.715, 3.62, 11.774], [10.179, 4.316, 9.474], [1.338, 0.719, 9.32], [2.556, 7.418, 8.679], [2.509, 2.059, 12.059], [6.502, 2.528, 12.543], [2.048, 0.667, 7.852], [3.734, 3.728, 5.918], [1.325, 9.652, 9.777], [0.396, 8.59, 7.634], [4.088, 7.032, 8.329], [5.14, 9.681, 6.799], [4.251, 5.845, 7.241], [3.951, 1.537, 12.547], [7.594, 8.505, 12.615], [8.911, 3.636, 11.942], [0.333, 7.35, 10.017], [0.967, 5.546, 11.844], [7.866, 5.01, 7.529], [4.957, 4.532, 6.603], [5.914, 10.472, 8.001], [8.402, 10.366, 8.92], [1.022, 4.642, 8.492], [4.654, 8.32, 7.539], [8.213, 1.554, 10.731], [6.549, 9.127, 10.274], [7.579, 8.41, 7.83], [7.849, 2.363, 8.269], [8.079, 2.238, 12.205], [9.134, 9.117, 5.758], [0.611, 2.981, 15.81], [1.551, 3.405, 7.58], [7.48, 4.283, 9.869], [1.189, 8.236, 8.982], [8.648, 1.156, 13.253], [10.451, 6.755, 11.476], [3.439, 6.085, 11.664], [7.139, 3.821, 8.349], [6.114, 5.75, 11.98], [9.204, 5.132, 5.386], [2.335, 5.03, 11.169], [6.347, 9.361, 5.724], [3.873, 10.435, 6.126], [2.199, 4.966, 9.549], [6.258, 9.033, 11.877], [7.524, 7.031, 5.643], [4.95, 8.094, 11.961], [2.046, 1.421, 10.616], [2.306, 0.413, 6.268], [5.947, 10.485, 12.463], [7.704, 5.474, 5.981], [7.001, 9.549, 8.824], [0.225, 5.644, 5.774], [2.143, 3.384, 6.038], [7.676, 8.526, 6.204], [5.615, 3.677, 7.82], [6.231, 4.824, 5.574], [2.024, 1.841, 5.535], [4.934, 6.679, 9.656], [10.374, 1.432, 9.15], [0.423, 7.21, 5.318], [0.58, 5.734, 7.368], [1.295, 9.807, 5.603], [1.266, 4.502, 5.209], [0.193, 8.676, 6.043], [4.972, 6.572, 11.307], [8.928, 4.524, 10.549], [8.746, 1.39, 9.219], [9.008, 6.025, 11.187], [5.46, 1.392, 13.09], [5.616, 1.309, 14.705], [1.48, 1.843, 14.951], [9.141, 6.948, 21.956], [0.444, 2.972, 20.345], [7.391, 9.7, 23.73], [5.644, 8.412, 23.35], [4.02, 6.047, 20.151], [2.146, 4.428, 21.766], [9.356, 4.151, 17.863], [3.895, 2.018, 23.788], [9.187, 1.672, 18.887], [1.76, 1.385, 18.35], [0.716, 0.519, 15.505], [9.148, 3.169, 23.354], [0.393, 0.584, 22.255], [5.649, 4.42, 21.769], [0.397, 2.018, 23.783], [3.08, 9.784, 17.294], [0.464, 0.099, 20.215], [7.746, 8.661, 19.487], [9.142, 8.412, 23.348], [9.069, 10.265, 19.588], [3.888, 9.702, 23.724], [7.392, 7.26, 23.776], [3.763, 0.842, 20.148], [5.369, 9.465, 16.09], [5.373, 4.44, 17.366], [2.776, 6.804, 17.585], [7.393, 5.829, 22.25], [5.938, 7.962, 19.959], [5.482, 1.425, 17.69], [1.417, 5.596, 15.193], [4.392, 7.976, 17.113], [7.013, 3.332, 19.457], [2.108, 6.33, 19.388], [3.89, 7.262, 23.776], [3.893, 4.457, 23.722], [2.274, 2.794, 19.69], [10.21, 1.434, 17.1], [0.389, 9.703, 23.72], [3.892, 5.831, 22.25], [4.327, 0.634, 16.35], [7.148, 6.018, 20.141], [7.397, 2.016, 23.791], [3.894, 0.584, 22.262], [0.395, 4.459, 23.717], [5.661, 1.757, 19.612], [5.647, 9.67, 21.771], [2.144, 6.95, 21.952], [5.648, 3.166, 23.356], [2.146, 1.698, 21.968], [7.263, 0.631, 20.209], [5.643, 6.944, 21.96], [9.796, 9.973, 17.686], [2.141, 9.674, 21.766], [9.145, 4.423, 21.766], [2.146, 3.17, 23.352], [5.646, 1.695, 21.975], [2.347, 9.999, 19.311], [8.572, 4.946, 15.089], [9.144, 1.698, 21.97], [7.395, 0.581, 22.263], [0.288, 5.825, 20.144], [4.209, 6.833, 15.464], [4.334, 3.298, 19.759], [2.142, 8.414, 23.345], [8.464, 1.68, 16.227], [5.568, 4.884, 19.243], [0.392, 5.833, 22.244], [7.398, 4.456, 23.724], [9.137, 9.673, 21.769], [9.199, 3.488, 19.73], [10.214, 5.002, 16.112], [0.394, 7.263, 23.772], [9.077, 6.844, 19.111], [7.631, 10.467, 15.157], [1.454, 1.862, 13.283], [3.022, 1.95, 15.45], [4.248, 8.803, 19.33], [1.299, 8.264, 19.078], [5.76, 6.982, 18.22], [7.268, 3.535, 16.571], [10.303, 7.749, 12.698], [9.455, 9.769, 11.995], [3.265, 4.819, 16.488], [0.787, 8.429, 16.705], [7.809, 6.166, 13.276], [9.964, 6.716, 17.089], [2.534, 7.156, 14.088], [2.155, 4.426, 18.551]]}, "structure_after_r2SCAN": {"cell_angstrom": [10.5, 10.5, 29.0], "elements": "O O Si O Si O O O O O Si Si O O O O O O O Si O O Si O O O O O Si O O O O Si O Si O Si O O Si O O O Si O O O Si O Si Si Si Si Si O O O O O O O O O Si Si Si Si O Si O Si O O O Hf O O O O O O O Hf Hf O O O O O Hf Hf O O O O O O Hf Hf O O Hf O Hf O O Hf Hf O Hf Hf O O Hf O Hf O O Hf O O O O O O Hf O Hf O O Hf O O O Hf O Hf Hf O O Hf Hf O Ca Pb O O O O O Ca O Pb Ca Pb Ca O Pb O", "tags": "1110110010000111110001001100101010111010100110110100000000110000011111112122121211122221112122111121111112211221122212222121222211221112112221121111111111111111", "positions_angstrom": [[2.745, 3.718, 11.746], [10.168, 4.316, 9.438], [1.331, 0.722, 9.296], [2.556, 7.418, 8.679], [2.526, 2.143, 11.922], [6.52, 2.633, 12.384], [2.048, 0.667, 7.852], [3.734, 3.728, 5.918], [1.34, 9.662, 9.774], [0.396, 8.59, 7.634], [4.088, 7.032, 8.329], [5.14, 9.681, 6.799], [4.251, 5.845, 7.241], [3.963, 1.611, 12.373], [7.538, 8.618, 12.623], [8.975, 3.654, 11.888], [0.315, 7.374, 10.012], [0.89, 5.559, 11.802], [7.866, 5.01, 7.529], [4.957, 4.532, 6.603], [5.914, 10.472, 8.001], [8.394, 10.366, 8.91], [1.022, 4.642, 8.492], [4.654, 8.32, 7.539], [8.263, 1.548, 10.717], [6.55, 9.076, 10.248], [7.579, 8.41, 7.83], [7.849, 2.363, 8.269], [8.1, 2.294, 12.16], [9.134, 9.117, 5.758], [0.588, 3.277, 15.433], [1.551, 3.405, 7.58], [7.463, 4.277, 9.866], [1.189, 8.236, 8.982], [8.624, 1.223, 13.229], [10.377, 6.772, 11.448], [3.347, 6.225, 11.644], [7.139, 3.821, 8.349], [6.022, 5.808, 11.995], [9.204, 5.132, 5.386], [2.295, 5.112, 11.16], [6.347, 9.361, 5.724], [3.873, 10.435, 6.126], [2.188, 5.001, 9.538], [6.221, 9.111, 11.843], [7.524, 7.031, 5.643], [4.9, 8.186, 11.934], [2.079, 1.523, 10.483], [2.306, 0.413, 6.268], [5.943, 10.603, 12.305], [7.704, 5.474, 5.981], [7.001, 9.549, 8.824], [0.225, 5.644, 5.774], [2.143, 3.384, 6.038], [7.676, 8.526, 6.204], [5.615, 3.677, 7.82], [6.231, 4.824, 5.574], [2.024, 1.841, 5.535], [4.918, 6.695, 9.66], [10.371, 1.418, 9.095], [0.423, 7.21, 5.318], [0.58, 5.734, 7.368], [1.295, 9.807, 5.603], [1.266, 4.502, 5.209], [0.193, 8.676, 6.043], [4.907, 6.652, 11.312], [8.925, 4.542, 10.513], [8.752, 1.386, 9.2], [8.943, 6.061, 11.096], [5.468, 1.511, 12.932], [5.586, 1.488, 14.533], [1.424, 2.045, 14.718], [9.106, 7.326, 21.66], [0.459, 3.308, 20.12], [7.356, 10.078, 23.433], [5.608, 8.79, 23.054], [3.967, 6.424, 19.859], [2.11, 4.806, 21.47], [9.595, 4.173, 17.479], [3.86, 2.396, 23.492], [9.161, 2.049, 18.702], [1.74, 1.75, 18.077], [0.616, 0.806, 15.368], [9.112, 3.547, 23.058], [0.357, 0.962, 21.959], [5.614, 4.798, 21.473], [0.362, 2.396, 23.487], [3.01, 10.095, 16.997], [0.435, 0.461, 19.927], [7.651, 9.082, 19.224], [9.106, 8.79, 23.052], [9.021, 10.662, 19.321], [3.853, 10.08, 23.428], [7.357, 7.638, 23.48], [3.728, 1.239, 19.841], [5.425, 9.806, 16.011], [5.324, 4.854, 17.063], [2.709, 7.139, 17.316], [7.358, 6.207, 21.953], [5.868, 8.361, 19.704], [5.426, 1.859, 17.429], [1.397, 5.947, 14.923], [4.319, 8.324, 16.869], [7.016, 3.764, 19.06], [2.051, 6.644, 19.093], [3.855, 7.64, 23.479], [3.858, 4.835, 23.425], [2.286, 3.131, 19.421], [10.133, 1.92, 16.88], [0.353, 10.081, 23.424], [3.856, 6.209, 21.953], [4.307, 0.96, 16.134], [7.127, 6.432, 19.851], [7.362, 2.394, 23.494], [3.858, 0.962, 21.966], [0.359, 4.837, 23.421], [5.646, 2.191, 19.345], [5.612, 10.048, 21.475], [2.108, 7.328, 21.656], [5.612, 3.544, 23.06], [2.11, 2.076, 21.671], [7.208, 1.042, 19.922], [5.607, 7.322, 21.663], [9.686, 10.344, 17.436], [2.105, 10.052, 21.47], [9.11, 4.801, 21.47], [2.111, 3.548, 23.056], [5.611, 2.073, 21.678], [2.288, 10.351, 19.04], [8.513, 5.177, 14.927], [9.108, 2.076, 21.674], [7.359, 0.959, 21.966], [0.201, 6.1, 19.822], [4.136, 7.251, 15.181], [4.32, 3.716, 19.481], [2.107, 8.792, 23.049], [8.362, 1.959, 16.036], [5.546, 5.302, 18.934], [0.357, 6.211, 21.948], [7.362, 4.834, 23.428], [9.102, 10.051, 21.473], [9.28, 3.89, 19.463], [10.211, 5.295, 15.842], [0.358, 7.641, 23.475], [9.071, 7.347, 18.926], [7.659, 10.571, 15.224], [1.405, 1.894, 13.063], [2.972, 2.171, 15.175], [4.146, 9.162, 19.083], [1.208, 8.6, 18.808], [5.699, 7.366, 17.967], [7.189, 3.798, 16.406], [10.163, 7.735, 12.683], [9.423, 9.854, 12.031], [3.243, 5.199, 16.187], [0.682, 8.785, 16.478], [7.75, 6.358, 13.199], [9.907, 6.955, 16.891], [2.427, 7.573, 13.861], [2.127, 4.756, 18.262]]}, "run_times": ["melt and quench of 2 cells with the learned potential PET-MAD, 64 runs (160 atoms): 2,418 to 5,605 s each on 4 vCPUs (AMD EPYC, Intel Xeon).", "r²SCAN relaxation, 128 runs (160 atoms): 101 to 1,026 s each on 16 vCPUs (AMD EPYC, Intel Xeon).", "HSE06 single point, 4 runs (160 atoms): 413 to 654 s each on 16 vCPUs (AMD EPYC)."]}